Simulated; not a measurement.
{"formula": "Na5Gd4Si4O16F", "space_group": "I-4", "property": "magnetic ordering temperature, exchange couplings and magnons", "method": {"name": "r²SCAN fit to collinear orders' energies, with a classical Monte Carlo", "program": "The DFT code and UppASD 6.0.2", "known_error": "Our tests had too few crystals with such spins to give its error."}, "notes": ["These values belong to the calculated collinear order, which may well not be the real one, and another order would have others.", "The couplings are from the energies of collinear orders, with the relaxed crystal held. 13 runs were made, in cells of up to 60 atoms. The k-meshes have 12 to 24 points.", "The magnons are from linear spin-wave theory without anisotropy.", "The Curie–Weiss temperature is much rougher than an ordering temperature, and can have the wrong sign where couplings compete.", "A coupling's neighbours are the number of such pairs that an atom of its first site has, on average.", "With the same couplings, quantum spins S would have mean-field and Curie–Weiss temperatures (S + 1)/S times as large as these classical ones.", "The model leaves out the spins' dipolar energy, which matters where they order at a few kelvin.", "The remaining notes are on the crystal's structure and ground state.", "The gap in r²SCAN is typically 20 to 30% too narrow, by our tests.", "r²SCAN can choose the wrong magnetic order, or give one to a crystal that really has none."], "caution": "The crystal's structure or ground state is in some doubt; see the notes after the results.", "values": {"neel_temperature_K": 0.67, "mean_field_temperature_K": 2.5, "curie_weiss_temperature_K": -1.8, "model_keeps_the_order": true, "magnon_bandwidth_meV": 0.21, "fastest_magnon_speed_km_per_s": 0.045, "slowest_magnon_speed_km_per_s": 0.02, "mean_spins_with_what_they_induce_μB": {"Gd": 7.0}, "chief_couplings": [{"pair": "Gd–Gd", "distance_Å": 3.59, "neighbours": 2, "spins": "opposed", "J_meV": -0.29}, {"pair": "Gd–Gd", "distance_Å": 4.44, "neighbours": 2, "spins": "parallel", "J_meV": 0.04}, {"pair": "Gd–Gd", "distance_Å": 5.07, "neighbours": 1, "spins": "parallel", "J_meV": 0.0}, {"pair": "Gd–Gd", "distance_Å": 5.44, "neighbours": 2, "spins": "parallel", "J_meV": 0.0}, {"pair": "Gd–Gd", "distance_Å": 6.1, "neighbours": 2, "spins": "opposed", "J_meV": 0.0}, {"pair": "Gd–Gd", "distance_Å": 6.3, "neighbours": 2, "spins": "opposed", "J_meV": 0.0}, {"pair": "Gd–Gd", "distance_Å": 6.32, "neighbours": 2, "spins": "opposed", "J_meV": 0.01}]}, "structure": {"cell": {"a": 11.689, "c": 5.439}, "sites": [["Na", "2a", 0, 0, 0], ["Na", "8g", 0.0889, 0.3943, 0.4875], ["Gd", "8g", 0.1159, 0.8169, 0.4768], ["Si", "8g", 0.1031, 0.2474, 0.9893], ["O", "8g", 0.0345, 0.2101, 0.7413], ["O", "8g", 0.0482, 0.1851, 0.2287], ["O", "8g", 0.1079, 0.386, 0.0217], ["O", "8g", 0.2032, 0.7658, 0.062], ["F", "2b", 0, 0, 0.5]], "relaxed_in": "r²SCAN", "starting_structure": "a calculated one from the Materials Project"}, "ground_state": {"method": "r²SCAN", "program": "dft", "energy_above_hull_meV_per_atom": 0, "magnetic_order": "antiferromagnetic", "kind_of_order_is_decided_in_this_method": false}, "notes_on_the_results": {"notes": ["They are fitted to E = −Σ J e·e over pairs of unit vectors, so a positive J favours parallel spins. There are 7 couplings, out to 6.3 Å, which take in those of longer bonds. The fit misses the energies by 0.00 meV per spin, where those energies span 0.66 meV per spin.", "All of one atom's couplings add up to: Gd +0.65 meV. In such a sum each counts as positive where it favours this order. In the model, parallel spins lie 0.56 meV per spin above this order, with the structure held.", "In the model this order is stable against every small turn, so no spiral, canting or other order lies lower.", "The remaining notes are on the crystal's structure and ground state.", "The magnetic order is undecided, since the lowest states are too close to rank with confidence."]}, "run_times": {"this_property": ["r²SCAN single point, 12 runs (spin-polarised): from 24 s (30 atoms, 24 k-points) to 62 s (60 atoms, 18 k-points) on 16 vCPUs (AMD EPYC), summing to 7.7 min.", "r²SCAN single point (30 atoms, 24 k-points, spin-polarised): 37 s on 4 vCPUs (AMD EPYC).", "UppASD, classical Heisenberg Monte Carlo temperature scan with the model's ground state and spin waves (4 spins and 26 couplings per cell, supercells of some thousands of spins): 18 s on 16 vCPUs (Intel Xeon).", "Together these used 2.2 vCPU-hours."]}}